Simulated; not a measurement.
{"material": "amorphous Si₀.₈Mg₀.₂O₁.₈ on SiGe", "family": "amorphous insulators on silicon, germanium and other cubic channels", "design": {"channel": "SiGe", "host": "Si", "guest": "Mg", "share": 0.2, "nitrogen": 0}, "what": "one periodic stack of amorphous Si₀.₈Mg₀.₂O₁.₈ and SiGe(001), with two interfaces", "formula": "Mg10Ge44O106Si84", "method": "A stack is periodic, with two abrupt interfaces on SiGe(001), and has no native oxide, interlayer, hydrogen or fixed charge. The insulator has just enough extra anions to take the electrons of the faces' cut bonds. The channel is an unstrained, ordered cell of eight atoms, and not a random alloy. The insulator was melted and quenched between the faces by the learned potential PET-MAD, with every mass set to 25 u, under restraints that keep the channel whole, its back bonds free of anions, the anions apart and the film unpolarised. Then r²SCAN relaxed it for up to about eight steps at one k-point, with the channel's inner planes held, and lined up the two sides by the potentials at their atoms. The insulator's edges are medians over 6 cells of the glass alone, which PET-MAD quenched and r²SCAN relaxed. They are from PBE0 with 1/ε∞ of exact exchange, in one snapshot of PET-MAD's zero-point and 300 K vibrations. The channel's edges are HSE06's at r²SCAN's lattice, with the valence edge raised as spin–orbit coupling raises r²SCAN's. The code is our DFT code, but for the channel's lattice and spin–orbit shift and the glass's ε∞, which are VASP's.", "check_against_measurements": {"summary": "This method failed its check, against internal photoemission from one group on 12 channels and photoemission from seven groups on silicon. Between channels, a change in the insulator's conduction edge over the channel's valence edge was 0.68 eV off (root mean square), where 0.5 was allowed and predicting no change gives 0.70. A change of insulator was 0.69 eV off for electrons, against 0.64, and 0.87 for holes, against 0.92. Without silica, both were about twice as far off as predicting no change. Against internal photoemission, the conduction edges of insulators other than silica lay 0.5 eV too low on silicon, on average, and 0.5 eV too high on germanium. Barriers for holes were 0.7 eV too high on average, and Al₂O₃'s and HfO₂'s on silicon 0.9 to 2.3 eV too high. Nine of the alloy channels weren't compared, SiGe among them. The channel's gap, which the barrier for electrons subtracts, is unchecked, as are the density, the permittivity and the bonds.", "properties": {}}, "caveats": ["The potential feels no long-range field, and it sets where the ions near the interface end up, and so the interface's dipole. Melting eight pairs again in r²SCAN moved their mean barriers by up to 0.7 eV, and the standard errors leave that out.", "A stack has a gap if r²SCAN gives it over 0.3 eV at its one k-point. The others are averaged in, and the mean is unsound if they are the majority.", "By our own rule, a cell is partly crystallised if its cations' strongest Bragg peak is over half a perfect crystal's. Glassy ones have 0.15 to 0.4 of it, and some lie between.", "The hybrid's gaps of these glasses can miss those of real films by about 2 eV either way. Silica's is 9.9 eV against a measured 8.9 (Afanas'ev and Stesmans, 2000)."], "this_stack": {"electron_barrier_ev": 3.383, "hole_barrier_ev": 4.443, "r2scan_gap_at_one_k_point_ev": 0.501}, "mean_of_all_stacks": {"electron_barrier_ev": 2.839, "hole_barrier_ev": 4.987, "percent_with_a_gap": 90.0}, "partly_crystallised": false, "strongest_bragg_peak_of_the_cations": 0.211, "mean_atom_of_the_channel_faces": {"bonds_to_insulator_anions": 1.938, "bonds_to_insulator_cations": 0.0, "bonds_along_the_face": 0.0, "share_with_under_four_bonds": 0.062}, "largest_force_left_ev_angstrom": 0.099, "quench_ps": 13.8, "structure_from_learned_potential": {"lattice_angstrom": [[11.106, 0.0, 0.0], [0.0, 11.106, 0.0], [0.0, 0.0, 34.31]], "sites_fractional": [["Si", 0.9692, 0.984, 0.4049], ["Ge", 0.2842, 0.2648, 0.3951], ["Si", 0.9954, 0.4695, 0.4045], ["Ge", 0.2644, 0.7888, 0.4088], ["Si", 0.5123, 0.9565, 0.4084], ["Ge", 0.7626, 0.2876, 0.4069], ["Si", 0.4844, 0.4946, 0.4047], ["Ge", 0.7668, 0.7596, 0.4064], ["Si", 0.1227, 0.3671, 0.361], ["Ge", 0.4089, 0.112, 0.3654], ["Si", 0.1193, 0.8874, 0.3657], ["Ge", 0.3722, 0.6332, 0.3665], ["Si", 0.6252, 0.3931, 0.3636], ["Ge", 0.8682, 0.1295, 0.3662], ["Si", 0.6295, 0.8619, 0.3612], ["Ge", 0.894, 0.6231, 0.3666], ["Si", 0.9983, 0.2437, 0.3235], ["Ge", 0.254, 0.007, 0.3255], ["Si", 0.0095, 0.7529, 0.3248], ["Ge", 0.246, 0.5047, 0.3245], ["Si", 0.5116, 0.2542, 0.3241], ["Ge", 0.7452, 0.0026, 0.3241], ["Si", 0.4996, 0.7459, 0.3233], ["Ge", 0.7557, 0.5101, 0.3243], ["Si", 0.1223, 0.125, 0.2832], ["Ge", 0.3778, 0.375, 0.2832], ["Si", 0.1223, 0.625, 0.2832], ["Ge", 0.3778, 0.875, 0.2832], ["Si", 0.6223, 0.125, 0.2832], ["Ge", 0.8778, 0.375, 0.2832], ["Si", 0.6223, 0.625, 0.2832], ["Ge", 0.8778, 0.875, 0.2832], ["Si", 0.0027, 0.0, 0.2428], ["Ge", 0.2472, 0.25, 0.2428], ["Si", 0.0027, 0.5, 0.2428], ["Ge", 0.2472, 0.75, 0.2428], ["Si", 0.5027, 0.0, 0.2428], ["Ge", 0.7472, 0.25, 0.2428], ["Si", 0.5027, 0.5, 0.2428], ["Ge", 0.7472, 0.75, 0.2428], ["Si", 0.1223, 0.375, 0.2023], ["Ge", 0.3778, 0.125, 0.2023], ["Si", 0.1223, 0.875, 0.2023], ["Ge", 0.3778, 0.625, 0.2023], ["Si", 0.6223, 0.375, 0.2023], ["Ge", 0.8778, 0.125, 0.2023], ["Si", 0.6223, 0.875, 0.2023], ["Ge", 0.8778, 0.625, 0.2023], ["Si", 0.0027, 0.25, 0.1618], ["Ge", 0.2472, 0.0, 0.1618], ["Si", 0.0027, 0.75, 0.1618], ["Ge", 0.2472, 0.5, 0.1618], ["Si", 0.5027, 0.25, 0.1618], ["Ge", 0.7472, 0.0, 0.1618], ["Si", 0.5027, 0.75, 0.1618], ["Ge", 0.7472, 0.5, 0.1618], ["Si", 0.1223, 0.125, 0.1214], ["Ge", 0.3778, 0.375, 0.1214], ["Si", 0.1223, 0.625, 0.1214], ["Ge", 0.3778, 0.875, 0.1214], ["Si", 0.6223, 0.125, 0.1214], ["Ge", 0.8778, 0.375, 0.1214], ["Si", 0.6223, 0.625, 0.1214], ["Ge", 0.8778, 0.875, 0.1214], ["Si", 0.0102, 0.9916, 0.0821], ["Ge", 0.2504, 0.248, 0.084], ["Si", 0.0058, 0.5022, 0.0822], ["Ge", 0.2502, 0.7465, 0.0783], ["Si", 0.5065, 0.9996, 0.0803], ["Ge", 0.7451, 0.2462, 0.0809], ["Si", 0.509, 0.4977, 0.0782], ["Ge", 0.7515, 0.745, 0.0785], ["Si", 0.1314, 0.3776, 0.0458], ["Ge", 0.3808, 0.1319, 0.0435], ["Si", 0.1262, 0.8755, 0.0374], ["Ge", 0.386, 0.6257, 0.037], ["Si", 0.6266, 0.3639, 0.0363], ["Ge", 0.8819, 0.1167, 0.0458], ["Si", 0.6329, 0.8825, 0.039], ["Ge", 0.8871, 0.6138, 0.038], ["Si", 0.0066, 0.2476, 0.0131], ["Ge", 0.2239, 0.0456, 0.002], ["Si", 0.9882, 0.762, 0.9996], ["Ge", 0.2777, 0.4616, 0.0001], ["Si", 0.4859, 0.252, 0.9976], ["Ge", 0.791, 0.9873, 0.9962], ["Si", 0.4954, 0.777, 0.0015], ["Ge", 0.7973, 0.4465, 0.9983], ["O", 0.8735, 0.8813, 0.4177], ["O", 0.6289, 0.6049, 0.6366], ["O", 0.7541, 0.7962, 0.6074], ["O", 0.3901, 0.3561, 0.9833], ["O", 0.0696, 0.0666, 0.7114], ["Mg", 0.7739, 0.1604, 0.5437], ["O", 0.0741, 0.3954, 0.4976], ["O", 0.7777, 0.224, 0.8331], ["O", 0.192, 0.819, 0.54], ["O", 0.8848, 0.003, 0.6697], ["O", 0.5983, 0.979, 0.4435], ["O", 0.5238, 0.5541, 0.4443], ["O", 0.2753, 0.6308, 0.8341], ["Si", 0.3335, 0.9812, 0.7735], ["O", 0.217, 0.4839, 0.9504], ["O", 0.1364, 0.0136, 0.572], ["Si", 0.1197, 0.2839, 0.5243], ["O", 0.5727, 0.8723, 0.9197], ["O", 0.2127, 0.783, 0.4577], ["O", 0.6458, 0.4092, 0.5929], ["O", 0.9566, 0.8481, 0.5709], ["O", 0.4138, 0.9715, 0.6776], ["Si", 0.4675, 0.3613, 0.8421], ["O", 0.1825, 0.4779, 0.8794], ["Si", 0.5541, 0.3782, 0.5571], ["O", 0.6907, 0.6314, 0.7444], ["O", 0.5759, 0.6993, 0.9692], ["O", 0.9114, 0.3315, 0.989], ["O", 0.468, 0.2763, 0.4776], ["Si", 0.5384, 0.7238, 0.9239], ["O", 0.7402, 0.6511, 0.8229], ["O", 0.8284, 0.036, 0.9472], ["O", 0.4369, 0.02, 0.5689], ["O", 0.2914, 0.144, 0.6134], ["O", 0.3895, 0.3834, 0.4049], ["Si", 0.5943, 0.2301, 0.6627], ["Mg", 0.458, 0.5795, 0.4962], ["O", 0.9227, 0.3975, 0.7085], ["O", 0.4611, 0.2676, 0.5682], ["O", 0.9357, 0.8609, 0.905], ["O", 0.0409, 0.5726, 0.8214], ["O", 0.7731, 0.7449, 0.6817], ["Si", 0.3272, 0.3029, 0.4785], ["Si", 0.8579, 0.4935, 0.9116], ["Si", 0.8063, 0.8774, 0.5705], ["O", 0.4128, 0.882, 0.9842], ["O", 0.8002, 0.4266, 0.8739], ["Mg", 0.6451, 0.5356, 0.7862], ["O", 0.5315, 0.156, 0.9668], ["O", 0.6537, 0.3282, 0.524], ["O", 0.3495, 0.8172, 0.6187], ["O", 0.3671, 0.6216, 0.761], ["O", 0.6752, 0.0462, 0.874], ["O", 0.2616, 0.2592, 0.518], ["O", 0.2981, 0.845, 0.7621], ["O", 0.6206, 0.1135, 0.512], ["O", 0.1273, 0.9722, 0.6457], ["O", 0.7932, 0.8564, 0.7503], ["O", 0.029, 0.2112, 0.7738], ["Si", 0.006, 0.2969, 0.6022], ["Si", 0.3707, 0.0946, 0.8532], ["O", 0.1591, 0.2706, 0.9215], ["O", 0.1023, 0.3238, 0.5687], ["Si", 0.1302, 0.4114, 0.9189], ["O", 0.366, 0.7474, 0.6942], ["O", 0.5223, 0.1827, 0.701], ["O", 0.0236, 0.3956, 0.6358], ["O", 0.8772, 0.8521, 0.9925], ["O", 0.9949, 0.9738, 0.7753], ["Si", 0.142, 0.5975, 0.852], ["Mg", 0.3734, 0.8592, 0.5655], ["O", 0.4847, 0.4897, 0.5406], ["Si", 0.0342, 0.6899, 0.7088], ["O", 0.2442, 0.1123, 0.8755], ["O", 0.0408, 0.172, 0.5113], ["O", 0.4349, 0.2178, 0.8386], ["O", 0.8398, 0.0762, 0.4948], ["O", 0.0487, 0.1674, 0.6231], ["O", 0.7983, 0.0215, 0.5813], ["O", 0.7371, 0.1723, 0.6665], ["O", 0.6256, 0.6623, 0.891], ["Si", 0.9794, 0.0628, 0.4877], ["O", 0.038, 0.7158, 0.9572], ["Si", 0.7555, 0.3661, 0.834], ["Si", 0.5047, 0.0378, 0.7069], ["Mg", 0.8923, 0.599, 0.797], ["O", 0.7696, 0.4818, 0.9486], ["O", 0.2774, 0.0688, 0.9507], ["Mg", 0.9161, 0.3227, 0.7564], ["O", 0.3948, 0.4362, 0.8077], ["O", 0.9223, 0.6712, 0.741], ["O", 0.0347, 0.9402, 0.5053], ["Si", 0.8506, 0.9757, 0.7693], ["Si", 0.9299, 0.0036, 0.9148], ["O", 0.366, 0.9951, 0.8194], ["O", 0.5151, 0.6307, 0.8196], ["O", 0.6435, 0.9862, 0.7012], ["O", 0.8139, 0.4271, 0.7947], ["Si", 0.9416, 0.4642, 0.6683], ["O", 0.251, 0.2339, 0.4446], ["Si", 0.7684, 0.0574, 0.6954], ["O", 0.4465, 0.4137, 0.8838], ["O", 0.1062, 0.7015, 0.8838], ["O", 0.5339, 0.1617, 0.6267], ["O", 0.7855, 0.0007, 0.8101], ["Si", 0.0787, 0.0875, 0.7585], ["O", 0.3799, 0.731, 0.5132], ["O", 0.741, 0.8517, 0.5304], ["Si", 0.6814, 0.7399, 0.6437], ["O", 0.1635, 0.6745, 0.7293], ["O", 0.3864, 0.8896, 0.4171], ["Si", 0.6759, 0.4683, 0.6344], ["Si", 0.9922, 0.7292, 0.912], ["Si", 0.4298, 0.1426, 0.5918], ["O", 0.162, 0.6156, 0.5053], ["O", 0.2947, 0.4505, 0.4749], ["Si", 0.1537, 0.4991, 0.4783], ["Mg", 0.3474, 0.5307, 0.9071], ["Si", 0.6052, 0.2367, 0.4893], ["O", 0.065, 0.047, 0.9246], ["O", 0.4038, 0.688, 0.9159], ["Si", 0.7832, 0.7254, 0.7281], ["O", 0.0206, 0.0597, 0.4416], ["O", 0.4539, 0.0224, 0.8855], ["Mg", 0.8616, 0.1162, 0.6221], ["Mg", 0.4515, 0.0109, 0.9476], ["O", 0.562, 0.8136, 0.6541], ["O", 0.8889, 0.3834, 0.4213], ["O", 0.8187, 0.0887, 0.7388], ["O", 0.0879, 0.5279, 0.4366], ["Si", 0.163, 0.0759, 0.6137], ["O", 0.4549, 0.0206, 0.7508], ["O", 0.5893, 0.8431, 0.844], ["Si", 0.0308, 0.9657, 0.6807], ["O", 0.9041, 0.0749, 0.8744], ["O", 0.8743, 0.2579, 0.5869], ["O", 0.8862, 0.6335, 0.9024], ["Si", 0.1835, 0.1272, 0.9184], ["O", 0.0093, 0.5951, 0.6747], ["Si", 0.0724, 0.9029, 0.5489], ["Si", 0.2399, 0.7395, 0.5023], ["Si", 0.2998, 0.725, 0.7348], ["O", 0.9886, 0.4331, 0.9208], ["Si", 0.6241, 0.6992, 0.8451], ["Si", 0.418, 0.8338, 0.6582], ["Si", 0.7877, 0.087, 0.8474], ["Mg", 0.6932, 0.9684, 0.4917], ["O", 0.22, 0.0686, 0.7681], ["O", 0.6094, 0.374, 0.6649], ["O", 0.1067, 0.1599, 0.9927], ["O", 0.0246, 0.8289, 0.695], ["O", 0.8161, 0.4798, 0.6447], ["O", 0.6886, 0.2548, 0.4506], ["Si", 0.5769, 0.9425, 0.878], ["O", 0.61, 0.3882, 0.8259], ["Si", 0.3805, 0.5822, 0.8058]]}, "structure_after_r2scan": {"lattice_angstrom": [[11.106, 0.0, 0.0], [0.0, 11.106, 0.0], [0.0, 0.0, 34.31]], "sites_fractional": [["Si", 0.9643, 0.9862, 0.4047], ["Ge", 0.2739, 0.2654, 0.3959], ["Si", 0.9811, 0.4747, 0.4029], ["Ge", 0.2611, 0.7921, 0.4089], ["Si", 0.5077, 0.9587, 0.4062], ["Ge", 0.7526, 0.2884, 0.4076], ["Si", 0.4759, 0.493, 0.4058], ["Ge", 0.7571, 0.7619, 0.4187], ["Si", 0.1152, 0.3705, 0.3607], ["Ge", 0.3999, 0.1135, 0.3648], ["Si", 0.1161, 0.8879, 0.3657], ["Ge", 0.3678, 0.6347, 0.3668], ["Si", 0.6196, 0.3933, 0.3637], ["Ge", 0.8612, 0.1307, 0.3662], ["Si", 0.6324, 0.8542, 0.3615], ["Ge", 0.8749, 0.6343, 0.3671], ["Si", 0.995, 0.243, 0.3236], ["Ge", 0.2513, 0.004, 0.3251], ["Si", 0.0049, 0.7502, 0.3256], ["Ge", 0.245, 0.5035, 0.3247], ["Si", 0.5091, 0.2527, 0.3247], ["Ge", 0.7417, 0.9985, 0.3244], ["Si", 0.4985, 0.7461, 0.3236], ["Ge", 0.7531, 0.5079, 0.3243], ["Si", 0.1223, 0.125, 0.2832], ["Ge", 0.3778, 0.375, 0.2832], ["Si", 0.1223, 0.625, 0.2832], ["Ge", 0.3778, 0.875, 0.2832], ["Si", 0.6223, 0.125, 0.2832], ["Ge", 0.8778, 0.375, 0.2832], ["Si", 0.6223, 0.625, 0.2832], ["Ge", 0.8778, 0.875, 0.2832], ["Si", 0.0027, 0.0, 0.2428], ["Ge", 0.2472, 0.25, 0.2428], ["Si", 0.0027, 0.5, 0.2428], ["Ge", 0.2472, 0.75, 0.2428], ["Si", 0.5027, 0.0, 0.2428], ["Ge", 0.7472, 0.25, 0.2428], ["Si", 0.5027, 0.5, 0.2428], ["Ge", 0.7472, 0.75, 0.2428], ["Si", 0.1223, 0.375, 0.2023], ["Ge", 0.3778, 0.125, 0.2023], ["Si", 0.1223, 0.875, 0.2023], ["Ge", 0.3778, 0.625, 0.2023], ["Si", 0.6223, 0.375, 0.2023], ["Ge", 0.8778, 0.125, 0.2023], ["Si", 0.6223, 0.875, 0.2023], ["Ge", 0.8778, 0.625, 0.2023], ["Si", 0.0027, 0.25, 0.1618], ["Ge", 0.2472, 0.0, 0.1618], ["Si", 0.0027, 0.75, 0.1618], ["Ge", 0.2472, 0.5, 0.1618], ["Si", 0.5027, 0.25, 0.1618], ["Ge", 0.7472, 0.0, 0.1618], ["Si", 0.5027, 0.75, 0.1618], ["Ge", 0.7472, 0.5, 0.1618], ["Si", 0.1223, 0.125, 0.1214], ["Ge", 0.3778, 0.375, 0.1214], ["Si", 0.1223, 0.625, 0.1214], ["Ge", 0.3778, 0.875, 0.1214], ["Si", 0.6223, 0.125, 0.1214], ["Ge", 0.8778, 0.375, 0.1214], ["Si", 0.6223, 0.625, 0.1214], ["Ge", 0.8778, 0.875, 0.1214], ["Si", 0.0065, 0.9935, 0.0821], ["Ge", 0.2495, 0.2485, 0.0841], ["Si", 0.004, 0.5037, 0.0823], ["Ge", 0.2488, 0.7474, 0.0785], ["Si", 0.5039, 0.0008, 0.0805], ["Ge", 0.7418, 0.2483, 0.0815], ["Si", 0.5062, 0.4991, 0.0779], ["Ge", 0.7508, 0.7456, 0.0788], ["Si", 0.1274, 0.3768, 0.0463], ["Ge", 0.3769, 0.1306, 0.0427], ["Si", 0.1224, 0.8748, 0.0374], ["Ge", 0.3817, 0.6265, 0.036], ["Si", 0.6215, 0.363, 0.0362], ["Ge", 0.8756, 0.1178, 0.0463], ["Si", 0.6276, 0.8805, 0.0395], ["Ge", 0.8835, 0.6138, 0.0376], ["Si", 0.0009, 0.2488, 0.0139], ["Ge", 0.2157, 0.0459, 0.0026], ["Si", 0.9825, 0.7638, 0.0], ["Ge", 0.2704, 0.4624, 0.0009], ["Si", 0.4785, 0.2538, 0.9972], ["Ge", 0.7835, 0.9857, 0.9978], ["Si", 0.4894, 0.7803, 0.0009], ["Ge", 0.7909, 0.4456, 0.9993], ["O", 0.8724, 0.8823, 0.4176], ["O", 0.6084, 0.5995, 0.6365], ["O", 0.7234, 0.7955, 0.6066], ["O", 0.3822, 0.3584, 0.9833], ["O", 0.0295, 0.07, 0.709], ["Mg", 0.7497, 0.161, 0.5427], ["O", 0.055, 0.3962, 0.496], ["O", 0.765, 0.2283, 0.8338], ["O", 0.1655, 0.8188, 0.5389], ["O", 0.8511, 0.9991, 0.6673], ["O", 0.5969, 0.9911, 0.4397], ["O", 0.5101, 0.5503, 0.4463], ["O", 0.2572, 0.6313, 0.8346], ["Si", 0.3018, 0.9762, 0.7724], ["O", 0.2055, 0.487, 0.9513], ["O", 0.104, 0.0116, 0.5713], ["Si", 0.0999, 0.287, 0.5237], ["O", 0.5542, 0.8789, 0.9176], ["O", 0.2031, 0.7844, 0.4573], ["O", 0.6229, 0.4031, 0.5941], ["O", 0.9284, 0.8435, 0.5699], ["O", 0.3813, 0.9646, 0.6774], ["Si", 0.4489, 0.3628, 0.8424], ["O", 0.1671, 0.4788, 0.8802], ["Si", 0.532, 0.3737, 0.5579], ["O", 0.6573, 0.6246, 0.7417], ["O", 0.5679, 0.7068, 0.9671], ["O", 0.9057, 0.3321, 0.9894], ["O", 0.4506, 0.2813, 0.4775], ["Si", 0.5236, 0.7301, 0.9226], ["O", 0.7188, 0.6581, 0.8206], ["O", 0.8116, 0.0361, 0.9483], ["O", 0.4053, 0.0173, 0.5679], ["O", 0.2601, 0.1428, 0.612], ["O", 0.3816, 0.382, 0.4038], ["Si", 0.5582, 0.2234, 0.6628], ["Mg", 0.4469, 0.5845, 0.4979], ["O", 0.9216, 0.3977, 0.7106], ["O", 0.4378, 0.2642, 0.5687], ["O", 0.9235, 0.8627, 0.9061], ["O", 0.0226, 0.5694, 0.8219], ["O", 0.7413, 0.7482, 0.6815], ["Si", 0.3095, 0.3064, 0.4789], ["Si", 0.8431, 0.4958, 0.9126], ["Si", 0.7786, 0.8756, 0.5697], ["O", 0.4057, 0.8859, 0.9843], ["O", 0.7852, 0.4317, 0.8744], ["Mg", 0.6265, 0.5343, 0.7861], ["O", 0.5198, 0.1601, 0.9649], ["O", 0.6336, 0.324, 0.5255], ["O", 0.3141, 0.8141, 0.6184], ["O", 0.3356, 0.617, 0.7605], ["O", 0.6517, 0.0537, 0.8721], ["O", 0.2432, 0.2667, 0.5187], ["O", 0.2665, 0.8382, 0.7631], ["O", 0.5988, 0.1126, 0.5102], ["O", 0.0952, 0.9715, 0.6447], ["O", 0.7576, 0.8483, 0.7526], ["O", 0.9987, 0.2007, 0.775], ["Si", 0.9771, 0.2974, 0.6009], ["Si", 0.3451, 0.0988, 0.8521], ["O", 0.1439, 0.2745, 0.9242], ["O", 0.0744, 0.3259, 0.5678], ["Si", 0.1165, 0.4151, 0.9204], ["O", 0.3335, 0.7427, 0.694], ["O", 0.4894, 0.1746, 0.7015], ["O", 0.9917, 0.3973, 0.6341], ["O", 0.8719, 0.8534, 0.9919], ["O", 0.9665, 0.9637, 0.7719], ["Si", 0.1243, 0.5962, 0.8523], ["Mg", 0.3435, 0.8561, 0.5654], ["O", 0.4639, 0.4855, 0.5409], ["Si", 0.0016, 0.6895, 0.7077], ["O", 0.2231, 0.121, 0.8762], ["O", 0.0288, 0.1697, 0.5111], ["O", 0.4137, 0.22, 0.8377], ["O", 0.822, 0.083, 0.4936], ["O", 0.0189, 0.1682, 0.6219], ["O", 0.7715, 0.0198, 0.5803], ["O", 0.7024, 0.1683, 0.6661], ["O", 0.6071, 0.6693, 0.8884], ["Si", 0.9618, 0.0653, 0.487], ["O", 0.0291, 0.7162, 0.9574], ["Si", 0.7384, 0.3694, 0.835], ["Si", 0.4735, 0.0292, 0.7066], ["Mg", 0.874, 0.6052, 0.7982], ["O", 0.756, 0.4784, 0.9496], ["O", 0.2631, 0.0688, 0.9504], ["Mg", 0.9061, 0.3314, 0.7594], ["O", 0.3775, 0.4377, 0.8079], ["O", 0.8908, 0.6695, 0.7403], ["O", 0.0063, 0.9378, 0.5044], ["Si", 0.8211, 0.9694, 0.7681], ["Si", 0.9129, 0.0051, 0.9156], ["O", 0.3269, 0.0014, 0.8182], ["O", 0.4936, 0.6349, 0.8178], ["O", 0.6116, 0.9783, 0.6995], ["O", 0.7956, 0.432, 0.7957], ["Si", 0.917, 0.4606, 0.6694], ["O", 0.2387, 0.2326, 0.4449], ["Si", 0.7356, 0.0511, 0.6938], ["O", 0.4278, 0.4152, 0.8841], ["O", 0.0882, 0.7011, 0.8836], ["O", 0.4993, 0.1519, 0.6273], ["O", 0.7665, 0.0035, 0.8099], ["Si", 0.047, 0.0811, 0.7561], ["O", 0.3588, 0.7309, 0.5153], ["O", 0.7153, 0.851, 0.5291], ["Si", 0.6519, 0.7376, 0.643], ["O", 0.1302, 0.6715, 0.7287], ["O", 0.3867, 0.8868, 0.4183], ["Si", 0.6459, 0.4601, 0.6363], ["Si", 0.9777, 0.7305, 0.9129], ["Si", 0.3993, 0.1392, 0.5911], ["O", 0.142, 0.6162, 0.5045], ["O", 0.2753, 0.4522, 0.4732], ["Si", 0.1352, 0.5006, 0.477], ["Mg", 0.3324, 0.5346, 0.9077], ["Si", 0.5866, 0.2385, 0.4888], ["O", 0.0461, 0.0537, 0.9254], ["O", 0.3887, 0.6918, 0.9164], ["Si", 0.7501, 0.7215, 0.7277], ["O", 0.0096, 0.0647, 0.4417], ["O", 0.4305, 0.0244, 0.8831], ["Mg", 0.8298, 0.1172, 0.6212], ["Mg", 0.4381, 0.0148, 0.947], ["O", 0.5279, 0.8052, 0.6522], ["O", 0.878, 0.3861, 0.4204], ["O", 0.786, 0.0783, 0.7372], ["O", 0.0717, 0.5331, 0.4355], ["Si", 0.1316, 0.0747, 0.6126], ["O", 0.4274, 0.0088, 0.7508], ["O", 0.5663, 0.8495, 0.8415], ["Si", 0.997, 0.9648, 0.6789], ["O", 0.8828, 0.0719, 0.8748], ["O", 0.8457, 0.2576, 0.5857], ["O", 0.8685, 0.6371, 0.9043], ["Si", 0.1664, 0.1311, 0.9197], ["O", 0.9738, 0.5976, 0.6728], ["Si", 0.0436, 0.8998, 0.5479], ["Si", 0.2202, 0.7395, 0.5022], ["Si", 0.2673, 0.7203, 0.7347], ["O", 0.9752, 0.4387, 0.9217], ["Si", 0.602, 0.7059, 0.8427], ["Si", 0.3845, 0.8278, 0.6577], ["Si", 0.7692, 0.0898, 0.8471], ["Mg", 0.6777, 0.9711, 0.49], ["O", 0.1904, 0.0612, 0.7616], ["O", 0.5672, 0.3677, 0.6644], ["O", 0.0981, 0.1577, 0.9935], ["O", 0.9929, 0.8293, 0.6947], ["O", 0.7809, 0.4586, 0.6524], ["O", 0.6734, 0.2647, 0.4513], ["Si", 0.555, 0.9484, 0.8758], ["O", 0.5927, 0.3894, 0.8271], ["Si", 0.3594, 0.5827, 0.8051]]}, "definitions": "The barrier for holes is the channel's valence edge less the insulator's, and that for electrons is the insulator's conduction edge less the channel's. By our own rule, the glass's valence edge passes over one filled level for every 20 anions, which in oxides usually puts it 0.2 to 0.7 eV under the highest, and with nitrogen can put it further. Its conduction edge passes over up to as many empty levels that are spread over fewer than ten atoms.", "run_times": ["r²SCAN and HSE06 on the channel's crystal in our DFT code (8 atoms): 40 s on 16 vCPUs (AMD EPYC).", "melt, quench and vibrations of the glass with PET-MAD, 6 runs (112 atoms): 4,597 to 8,632 s each on 4 vCPUs (AMD EPYC).", "r²SCAN relaxation of the glass in our DFT code, 6 runs (112 atoms): 106 to 1,488 s each on 16 vCPUs (AMD EPYC, Intel Xeon).", "levels of the glass in our DFT code, once with HSE06 and twice with dielectric-dependent PBE0, 6 runs (112 atoms): 199 to 477 s each on 16 vCPUs (AMD EPYC, Intel Xeon).", "melt and quench of the insulator on the channel with PET-MAD, 10 runs (244 atoms): 1,240 to 1,732 s each on 16 vCPUs (AMD EPYC).", "r²SCAN relaxation of the stack in our DFT code, 10 runs (244 atoms): 248 to 652 s each on 16 vCPUs (AMD EPYC, Intel Xeon)."]}